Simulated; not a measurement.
{"formula": "AgBF4", "space_group": "Cmcm", "property": "band gap under pressure", "method": {"name": "r²SCAN, from cells of slightly less and more volume with the shape and atoms relaxed, at 0 K", "program": "dft", "known_error": "In our tests of r²SCAN on nine mostly stiff crystals without moments, the gap's dE/d ln V was on average 1.0 eV from the measured one and its dE/dP 7 meV per GPa, though a soft crystal's error per GPa can be many times that."}, "notes": ["The remaining notes are on the crystal's structure and ground state.", "r²SCAN puts Cu's and Ag's filled d levels too high, so such a compound's gap is typically 1 to 2 eV too narrow, and can close."], "caution": "Some of these results are doubtful; see the notes after them.", "values": {"gap_slope_with_pressure_meV_per_GPa": 4.3, "gap_slope_with_log_volume_eV": -0.14, "least_direct_gap_slope_with_log_volume_eV": null, "hydrostatic_bulk_modulus_GPa": 32.2}, "structure": {"cell": {"a": 6.994, "b": 6.365, "c": 7.198}, "sites": [["Ag", "4c", 0, 0.1595, 0.25], ["B", "4c", 0, 0.6572, 0.25], ["F", "8f", 0, 0.2135, 0.5924], ["F", "8g", 0.1624, 0.5275, 0.25]], "relaxed_in": "r²SCAN", "starting_structure": "a calculated one from the Open Quantum Materials Database"}, "ground_state": {"method": "r²SCAN", "program": "dft", "energy_above_hull_meV_per_atom": 12, "band_gap_eV": 3.67, "magnetic_order": "none"}, "notes_on_the_results": {"notes": ["With 2% less and more volume (steps of 0.02 in ln V), and the shape and atoms relaxed, the pressure changes by +0.66 and −0.62 GPa, which is a bulk modulus of 32.2 GPa. Each 1% of volume changes a by 0.38%, b by 0.23% and c by 0.39%.", "The r²SCAN gap changes by +6 meV when squeezed and by +1 meV when stretched, so dE/d ln V is −0.14 eV and dE/dP is 4.3 meV per GPa. The two sides differ, so that slope is rough.", "The least direct gap changes by −3 meV when squeezed and by −9 meV when stretched. Those make no single slope. The squeezed side alone gives a dE/d ln V of 0.16 eV and the stretched side −0.47, and neither counts as a result.", "Its elastic constants didn't settle whether the structure is mechanically stable, and these results are for it with its symmetry kept.", "A slope of under 1 eV in the volume is within the method's error, so even its sign is unsure.", "The remaining notes are on the crystal's structure and ground state.", "The crystal's relaxation moved far from the starting structure.", "The crystal lies 12 meV per atom above another structure of this formula, a measured one (COD 1509210) in space group Pnma."]}, "run_times": {"this_property": ["r²SCAN relaxation in a fixed cell, 6 runs (12 atoms, 256 k-points): from 8 s (1 step) to 22 s (5 steps) on 16 vCPUs, summing to 71 s.", "r²SCAN single point with band energies, 3 runs (12 atoms, 72 k-points, bands at 44 k-points): 9 to 28 s each on 4 vCPUs (Intel Xeon), summing to 65 s.", "Together these used 23 vCPU-minutes."]}}